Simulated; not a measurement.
{"material": "TiAl₃ on AlN(0001)", "family": "contacts to nitride semiconductors", "design": {"semiconductor": "AlN", "face": "(0001)", "contact": "TiAl3"}, "name": "TiAl₃ on AlN(0001)", "semiconductor": "AlN", "semiconductor_face": "(0001)", "contact": "TiAl3", "contact_structure": "D0₂₂", "contact_space_group": "I4/mmm", "spin": "none, so any magnetic order is left out", "terminating_element": null, "segregated_element": null, "method": "Periodic cells of alternating semiconductor and contact, each with two interfaces and its own orientation of the contact, which takes the strain. The learned potential PET-MAD chose each cell's endings and arrangement. Our DFT code then relaxed all but the semiconductor's middle in r²SCAN (PAW, 480 eV). A barrier joins r²SCAN's Fermi level to the bulk's HSE06 band edges through the electrostatic potential in that middle, with spin–orbit coupling in the valence edge. It is the named face's, and the interface energy is the mean of that face's and the opposite one's. The interface energy is against the bulk semiconductor and the strained contact, whose strain energy is the learned potential's, at the chemical potentials given, which are in the middle of any range that is left free, and against the pure element for any added atoms. That with no reservoir has each cell at the potentials that favour it least, of those that the two crystals allow. A relaxation has settled once its forces are under 0.12 eV/Å and the next step promises under 0.03 eV, or once they are under 0.35 eV/Å and two steps have gained under 0.03 eV.", "check_against_measurements": {"summary": "This method failed its comparison with measurements on such contacts. Against published electron barriers of 13 contacts on GaN and AlN, it was 1.16 eV off (root mean square), though studies of n-type and p-type layers differ by more than that among themselves. Within one study, the difference between two contacts was 1.00 eV off, which is worse than the 0.42 eV of predicting none. AlGaN₂, BN, most compounds and interface energies are unchecked. That comparison came before the search was made to favour stoichiometric faces, and a rerun of most of its cases was still worse than predicting none. The calculated gaps of GaN and AlN are 3.15 and 5.61 eV, against a measured 3.43 (Liu et al., MRS Proceedings) and 6.02 (Physical Review B 82, 075208, 2010). So these values are this method's, and aren't known to be a real contact's.", "properties": {}}, "notes": ["with one cell, the barrier is that of the arrangement found, and another search could give a different one", "on this polar face the barrier is rough, as the potential's slope in the semiconductor's middle is followed in a straight line to the face", "every interface is clean and at 0 K; the search lets the outer 3 to 4 Å of each crystal mix, which for a reactive metal can take up most or all of the contact, as that may be only 11 Å thick", "the search is short and can miss the lowest arrangement, and the barriers have no image lowering or band bending", "the k-mesh is shifted to leave out the zone's centre, so states at a band's very edge aren't sampled; a negative barrier means that the Fermi level lies in the band, and its size is rough", "VASP supplied the band edges' small steps from the k-mesh to the true extrema, and the spin–orbit shift", "in choosing the cells, any more or less N than a stoichiometric face has was priced at whichever end of the semiconductor's range of chemical potentials favours it least", "the search could add or remove outer atoms, so the element that meets the contact needn't be the one that usually ends this face"], "electron_barrier_eV": 2.94, "hole_barrier_eV": 2.66, "hse06_band_gap_eV": 5.61, "interface_energy_J_per_m2": 1.77, "interface_energy_with_no_reservoir_J_per_m2": 2.05, "values_are": "means over the cells", "cells_without_a_result": 0, "barrier_standard_error_eV": 0.27, "barrier_standard_error_is": "from the 0.27 eV by which such a contact's cells usually scatter", "chemical_potentials_against_the_elements_eV": {"Al": -0.29, "N": -2.97, "Ti": -0.87}, "cells": [{"contact_face": "(001)", "contact_strains_percent": [-0.5, -4.3], "area_angstrom2": 41.8, "formula": "Al77N45Ti9", "electron_barrier_eV": 2.94, "hole_barrier_eV": 2.66, "interface_energy_J_per_m2": 1.77, "rough_electron_barrier_at_the_opposite_face_eV": 1.76, "k_mesh": [6, 4, 1], "largest_force_eV_per_angstrom": 0.026, "relaxation_settled": true, "thickest_mixed_layer_angstrom": 0.0, "contact_atoms": 41, "contact_atoms_over_3.6_angstrom_from_the_semiconductors": 30, "structure_from_the_learned_potential": {"lattice_angstrom": [[0.0, 5.38, 0.0], [-7.765, -2.69, 0.0], [0.751, 1.486, 37.927]], "species": ["Al", "Al", "Ti", "Al", "Ti", "Ti", "Al", "Al", "Al", "Al", "Al", "N", "N", "N", "N", "N", "Al", "Al", "Al", "Al", "Al", "N", "N", "N", "N", "N", "Al", "Al", "Al", "Al", "Al", "N", "N", "N", "N", "N", "Al", "Al", "Al", "Al", "Al", "N", "N", "N", "N", "N", "Al", "Al", "Al", "Al", "Al", "N", "N", "N", "N", "N", "Al", "Al", "Al", "Al", "Al", "N", "N", "N", "N", "N", "Al", "Al", "Al", "Al", "Al", "N", "N", "N", "N", "N", "Al", "Al", "Al", "Al", "Al", "N", "N", "N", "N", "N", "Al", "Al", "Al", "Al", "Al", "N", "N", "N", "N", "N", "Al", "Al", "Al", "Al", "Al", "Al", "Al", "Al", "Al", "Al", "Al", "Al", "Ti", "Al", "Al", "Ti", "Ti", "Al", "Al", "Al", "Al", "Al", "Al", "Ti", "Ti", "Ti", "Al", "Al", "Al", "Al", "Al", "Al", "Al", "Al", "Al"], "cartesian_positions_angstrom": [[-4.934, -1.415, -14.326], [-7.472, 1.443, -14.315], [-7.514, -1.216, -14.273], [-2.325, 1.37, -14.297], [-4.897, 1.24, -14.266], [-2.316, 4.06, -14.212], [-6.212, -0.026, -12.236], [-3.361, 0.004, -12.189], [-1.297, 2.736, -12.187], [-0.398, 0.083, -12.179], [-4.285, 2.65, -12.173], [-6.211, -0.007, -10.309], [-0.033, -0.008, -10.301], [-4.626, 2.696, -10.292], [-1.532, 2.684, -10.265], [-3.125, 0.005, -10.264], [-6.212, 1.797, -9.714], [-7.754, -0.904, -9.655], [-4.667, -0.899, -9.651], [-1.573, 4.476, -9.647], [-3.086, 1.788, -9.64], [-6.212, 1.795, -7.822], [-7.759, -0.9, -7.785], [-4.663, -0.897, -7.781], [-1.557, 4.481, -7.778], [-3.102, 1.793, -7.772], [-7.761, 2.686, -7.17], [-4.664, 2.687, -7.168], [-6.212, 0.006, -7.169], [-1.549, 2.687, -7.157], [-3.109, -0.002, -7.156], [-6.212, 0.003, -5.286], [-3.107, -0.002, -5.277], [-4.662, 2.688, -5.284], [0.002, -0.002, -5.286], [-1.551, 2.688, -5.277], [0.002, 1.792, -4.671], [-4.661, -0.898, -4.671], [-6.212, 1.793, -4.669], [-1.552, 4.482, -4.67], [-3.107, 1.793, -4.67], [0.0, 1.793, -2.781], [-4.659, -0.897, -2.781], [-6.212, 1.793, -2.781], [-1.553, 4.483, -2.781], [-3.106, 1.793, -2.781], [-6.212, 0.0, -2.193], [-3.106, 0.0, -2.193], [-4.659, 2.69, -2.193], [0.0, 0.0, -2.193], [-1.553, 2.69, -2.193], [-6.212, 0.0, -0.294], [-3.106, 0.0, -0.294], [-4.659, 2.69, -0.294], [0.0, 0.0, -0.294], [-1.553, 2.69, -0.294], [0.0, 1.793, 0.294], [-4.659, -0.897, 0.294], [-6.212, 1.793, 0.294], [-1.553, 4.483, 0.294], [-3.106, 1.793, 0.294], [0.0, 1.793, 2.193], [-4.659, -0.897, 2.193], [-6.212, 1.793, 2.193], [-1.553, 4.483, 2.193], [-3.106, 1.793, 2.193], [-6.212, 0.0, 2.781], [-3.106, 0.0, 2.781], [-4.659, 2.69, 2.781], [0.0, 0.0, 2.781], [-1.553, 2.69, 2.781], [-6.21, 0.0, 4.688], [-3.107, -0.0, 4.688], [-4.66, 2.69, 4.688], [0.001, -0.0, 4.688], [-1.553, 2.689, 4.689], [0.002, 1.793, 5.263], [-4.659, -0.897, 5.266], [-6.211, 1.793, 5.266], [-1.553, 4.484, 5.261], [-3.108, 1.793, 5.263], [-1.552, 4.486, 7.171], [-7.76, -0.896, 7.175], [-3.109, 1.793, 7.175], [-6.21, 1.794, 7.181], [-4.659, -0.896, 7.181], [-1.553, 2.69, 7.73], [-3.104, 0.0, 7.744], [0.0, 5.38, 7.743], [-6.21, 0.002, 7.751], [-4.659, 2.692, 7.75], [-1.554, 2.68, 9.629], [-0.004, 5.376, 9.655], [-3.103, -0.003, 9.658], [-6.213, -0.001, 9.674], [-4.66, 2.69, 9.672], [-0.01, 1.79, 10.247], [-3.099, 1.791, 10.247], [-1.553, 4.454, 10.26], [-4.648, -0.894, 10.273], [-6.224, 1.796, 10.274], [-0.268, 4.185, 12.88], [-2.875, 4.189, 12.883], [-5.453, -1.192, 12.948], [-5.453, 1.5, 12.954], [-2.869, 1.514, 12.975], [-0.272, 1.512, 12.977], [-1.57, 2.867, 15.026], [-1.569, 0.174, 15.018], [-4.159, 0.147, 15.046], [-6.747, 2.84, 15.046], [-6.744, 0.155, 15.035], [-4.158, 2.841, 15.035], [-2.86, 4.195, 17.201], [-0.277, 1.516, 17.201], [-5.448, 1.489, 17.204], [-2.861, 1.505, 17.202], [-0.272, 4.205, 17.202], [-5.452, -1.201, 17.208], [-6.747, 2.865, 19.357], [-4.155, 0.136, 19.358], [-1.569, 2.855, 19.36], [-4.158, 2.826, 19.354], [-1.57, 0.164, 19.357], [-6.748, 0.174, 19.354], [-5.451, -1.19, 21.497], [-2.857, 1.448, 21.516], [-0.278, 4.254, 21.516], [-5.45, 1.499, 21.498], [-2.862, 4.137, 21.517], [-0.274, 1.564, 21.518]]}, "structure_relaxed_in_r2scan": {"lattice_angstrom": [[0.0, 5.38, 0.0], [-7.765, -2.69, 0.0], [0.744, 1.486, 37.884]], "species": ["Al", "Al", "Ti", "Al", "Ti", "Ti", "Al", "Al", "Al", "Al", "Al", "N", "N", "N", "N", "N", "Al", "Al", "Al", "Al", "Al", "N", "N", "N", "N", "N", "Al", "Al", "Al", "Al", "Al", "N", "N", "N", "N", "N", "Al", "Al", "Al", "Al", "Al", "N", "N", "N", "N", "N", "Al", "Al", "Al", "Al", "Al", "N", "N", "N", "N", "N", "Al", "Al", "Al", "Al", "Al", "N", "N", "N", "N", "N", "Al", "Al", "Al", "Al", "Al", "N", "N", "N", "N", "N", "Al", "Al", "Al", "Al", "Al", "N", "N", "N", "N", "N", "Al", "Al", "Al", "Al", "Al", "N", "N", "N", "N", "N", "Al", "Al", "Al", "Al", "Al", "Al", "Al", "Al", "Al", "Al", "Al", "Al", "Ti", "Al", "Al", "Ti", "Ti", "Al", "Al", "Al", "Al", "Al", "Al", "Ti", "Ti", "Ti", "Al", "Al", "Al", "Al", "Al", "Al", "Al", "Al", "Al"], "cartesian_positions_angstrom": [[-4.921, -1.398, -14.322], [-7.479, 1.445, -14.312], [-7.508, -1.21, -14.221], [-2.325, 1.374, -14.239], [-4.905, 1.259, -14.222], [-2.312, 4.068, -14.159], [-6.192, -0.03, -12.185], [-3.354, 0.003, -12.145], [-1.316, 2.732, -12.148], [-0.382, 0.076, -12.159], [-4.308, 2.676, -12.147], [-6.212, -0.005, -10.266], [-0.031, -0.015, -10.275], [-4.627, 2.704, -10.257], [-1.53, 2.679, -10.234], [-3.127, 0.011, -10.227], [-6.21, 1.799, -9.711], [-7.754, -0.909, -9.662], [-4.665, -0.892, -9.649], [-1.574, 4.472, -9.656], [-3.088, 1.792, -9.642], [-6.212, 1.796, -7.796], [-7.76, -0.902, -7.765], [-4.664, -0.897, -7.757], [-1.557, 4.481, -7.761], [-3.103, 1.795, -7.752], [-7.762, 2.686, -7.175], [-4.663, 2.688, -7.172], [-6.213, 0.006, -7.174], [-1.548, 2.688, -7.166], [-3.108, -0.001, -7.164], [-6.213, 0.004, -5.277], [-3.106, -0.001, -5.27], [-4.662, 2.688, -5.275], [0.002, -0.002, -5.277], [-1.551, 2.689, -5.271], [0.001, 1.792, -4.678], [-4.661, -0.897, -4.679], [-6.212, 1.793, -4.675], [-1.552, 4.482, -4.677], [-3.106, 1.793, -4.678], [0.0, 1.793, -2.781], [-4.659, -0.897, -2.781], [-6.212, 1.793, -2.781], [-1.553, 4.483, -2.781], [-3.106, 1.793, -2.781], [-6.212, 0.0, -2.193], [-3.106, 0.0, -2.193], [-4.659, 2.69, -2.193], [0.0, 0.0, -2.193], [-1.553, 2.69, -2.193], [-6.212, 0.0, -0.294], [-3.106, 0.0, -0.294], [-4.659, 2.69, -0.294], [0.0, 0.0, -0.294], [-1.553, 2.69, -0.294], [0.0, 1.793, 0.294], [-4.659, -0.897, 0.294], [-6.212, 1.793, 0.294], [-1.553, 4.483, 0.294], [-3.106, 1.793, 0.294], [0.0, 1.793, 2.193], [-4.659, -0.897, 2.193], [-6.212, 1.793, 2.193], [-1.553, 4.483, 2.193], [-3.106, 1.793, 2.193], [-6.212, 0.0, 2.781], [-3.106, 0.0, 2.781], [-4.659, 2.69, 2.781], [0.0, 0.0, 2.781], [-1.553, 2.69, 2.781], [-6.21, -0.0, 4.677], [-3.107, -0.002, 4.676], [-4.66, 2.69, 4.677], [0.002, -0.002, 4.677], [-1.553, 2.688, 4.678], [0.003, 1.792, 5.272], [-4.659, -0.898, 5.278], [-6.211, 1.791, 5.277], [-1.553, 4.483, 5.272], [-3.108, 1.792, 5.272], [-1.552, 4.484, 7.166], [-7.76, -0.9, 7.167], [-3.11, 1.79, 7.166], [-6.21, 1.789, 7.177], [-4.659, -0.9, 7.177], [-1.553, 2.686, 7.752], [-3.104, -0.002, 7.768], [0.0, 5.378, 7.767], [-6.212, -0.004, 7.776], [-4.657, 2.686, 7.776], [-1.553, 2.68, 9.63], [-0.001, 5.375, 9.667], [-3.102, -0.004, 9.67], [-6.212, -0.005, 9.683], [-4.658, 2.685, 9.681], [-0.016, 1.792, 10.292], [-3.09, 1.795, 10.294], [-1.551, 4.448, 10.273], [-4.65, -0.9, 10.291], [-6.22, 1.79, 10.291], [-0.289, 4.195, 12.865], [-2.868, 4.19, 12.849], [-5.441, -1.191, 12.964], [-5.48, 1.502, 12.963], [-2.881, 1.532, 12.94], [-0.271, 1.532, 12.936], [-1.577, 2.874, 14.991], [-1.578, 0.185, 15.019], [-4.158, 0.166, 15.024], [-6.761, 2.855, 15.022], [-6.743, 0.169, 15.044], [-4.174, 2.857, 15.046], [-2.868, 4.206, 17.188], [-0.285, 1.527, 17.19], [-5.458, 1.504, 17.19], [-2.869, 1.52, 17.189], [-0.283, 4.212, 17.19], [-5.459, -1.187, 17.193], [-6.753, 2.871, 19.347], [-4.163, 0.155, 19.346], [-1.577, 2.862, 19.351], [-4.164, 2.844, 19.315], [-1.576, 0.173, 19.334], [-6.754, 0.181, 19.318], [-5.459, -1.18, 21.475], [-2.864, 1.47, 21.491], [-0.287, 4.251, 21.491], [-5.459, 1.513, 21.469], [-2.869, 4.152, 21.484], [-0.282, 1.567, 21.489]]}}], "notes_on_the_results": {"notes": ["the search could add or remove atoms at the chemical potentials given, as if from a reservoir, and the interface energy includes what that gained; had the two crystals been their only source, with pure elements left over, the same cells would give 2.05 J/m², or less if those elements reacted in turn"]}, "run_times": ["structure search with the learned potential PET-MAD (131 atoms): 878 s on 16 vCPUs (AMD EPYC).", "r²SCAN relaxation in our DFT code (131 atoms): 120 s on 16 vCPUs (AMD EPYC).", "r²SCAN single point in our DFT code (131 atoms): 233 s on 16 vCPUs (AMD EPYC)."]}